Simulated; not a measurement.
{"material": "amorphous SiO₂/largely crystalline HfO₂ with an oxide layer of 75% Nb and 25% Zr", "family": "dipole layers between amorphous silica and largely crystalline hafnia", "design": {"dopant": "Nb", "codopant": "Zr", "share": 25}, "added_cations_1e14_per_cm2": {"Nb": 5.44, "Zr": 1.81}, "method": "Learned potentials made this structure. NEP89 quenched the two films, and PET-MAD relaxed them, and then, with every mass set to 25 u, melted the middle of the stack at 5000 K, held it at 3200 K for 4.5 ps, cooled it to 1400 K in 9 ps and then to 100 K, and relaxed it. r²SCAN at 500 eV (PAW, Γ point, dipole correction) then relaxed it for up to 12 steps, towards 0.12 eV/Å. Atoms tagged 0 stayed where the potentials put them, and those tagged 2 moved as one body. The undoped stacks' and crystalline oxides' values were calculated beforehand in the DFT code, with the same PAW files. A threshold shift is the vacuum step of a blank, which is the same stack with a layer of HfO₂, less this stack's.", "check_against_measurements": "This method missed its check: for six elements, differences between mean shifts were 0.32 V off, where 0.25 was allowed and predicting no change gives 0.44. That supports a large change's direction, and not its size. The other quantities are unchecked. No measured shift was compared for Nb. No measured shift was compared for Zr.", "limits": "There is no silicon channel, gate metal or fixed charge, and the layer was put at the interface by hand. The potentials have no explicit long-range electrostatics. PET-MAD's energies favour large dipoles more than r²SCAN's do, so it probably exaggerates differences between layers. The slab's free faces can set its gap. The melt's height is fixed by an assumed volume for each oxide, which the added thickness mostly repeats.", "note": "This is one small glass. Its step scatters from glass to glass by 0.6 to 1.2 V, depending on the layer, so only the mean of many is a prediction. A state's shares are as the DFT code divides it among the atoms, and another division would give other shares.", "zero_of_the_shifts": "The blank only adds HfO₂ to HfO₂, which should shift nothing, yet its vacuum step lies 0.26 ± 0.05 V from that of the stack with no layer, for an unknown cause. So the zero of these shifts is unsure by about that much, and those from the blank were mostly more negative than the measured ones. This layer's mean shift is negative from the blank and positive from the stack with no layer, so the calculation doesn't show which way it moves a threshold.", "threshold_shift_of_all_cells_V": {"mean": -0.156, "standard_error": 0.06, "cells": 126, "mean_from_the_stack_with_no_layer": 0.112}, "r2SCAN": {"vacuum_step_hafnia_less_silica_eV": -1.69, "slab_gap_eV": 3.422, "highest_filled_state_shares": {"Si": 0.0, "O": 0.96, "Hf": 0.01, "Nb": 0.03, "Zr": 0.0}, "lowest_empty_state_shares": {"Si": 0.0, "O": 0.33, "Hf": 0.04, "Nb": 0.63, "Zr": 0.01}, "threshold_shift_V": 0.15, "largest_force_left_eV_per_angstrom": 0.085, "dopants": {"Nb": {"effective_coordination_number": 4.65, "oxygen_bond_angstrom": 1.917, "share_of_its_oxygens_on_Si": 0.17, "share_of_its_oxygens_on_Hf": 0.5}, "Zr": {"effective_coordination_number": 4.51, "oxygen_bond_angstrom": 2.037, "share_of_its_oxygens_on_Si": 0.3, "share_of_its_oxygens_on_Hf": 0.4}}, "Si_O_Si_bridges": 44, "oxygens_on_one_Si": 8, "O_O_bonds": 0}, "structure_from_the_learned_potentials": {"cell_angstrom": [10.5, 10.5, 30.0], "elements": "Si O Si O O O O Si Si Si O Si Si O O O O O Si O O O Si Si O O Si O O Si Si O Si O O O O O Si O O Si O O O O O Si Si O O O O Si Si O O O O O O Si Si O O O O Si O Si O O O Hf Hf O Hf Hf O Hf Hf O O O O O O O O O Hf Hf Hf O O O O O O O Hf Hf Hf Hf O O O O Hf O O O Hf O O Hf O O O O O Hf O O O O O Hf O O O O Hf O Hf Hf Hf Hf O O O O O Hf O Nb O O O O O O O Zr Nb Nb O O O O O Nb O O Nb O O O Nb Zr O", "tags": "111110010000110110011101010101100001001110000101001011000001110010111011222111211211211111222111121211121212111112122212112122121112111112111221111111111111111111111111111", "positions_angstrom": [[6.479, 6.96, 9.726], [0.55, 9.908, 12.183], [1.3, 3.795, 10.684], [3.749, 3.728, 17.311], [7.071, 0.798, 9.49], [4.228, 0.771, 6.064], [3.615, 0.023, 8.418], [0.774, 6.711, 10.02], [8.544, 1.323, 6.179], [1.654, 8.799, 6.684], [7.317, 7.693, 6.161], [6.32, 3.353, 6.216], [6.989, 9.136, 11.862], [7.241, 3.429, 9.9], [10.498, 6.438, 8.605], [6.857, 5.876, 10.885], [10.389, 7.832, 10.749], [3.289, 8.769, 6.515], [4.272, 9.977, 7.033], [8.569, 9.015, 12.235], [3.142, 9.545, 12.107], [6.869, 8.431, 10.373], [1.027, 1.058, 5.895], [6.337, 2.249, 9.244], [3.034, 5.487, 8.081], [4.829, 2.413, 9.908], [7.544, 6.204, 6.803], [2.34, 7.173, 9.881], [8.376, 9.32, 8.044], [4.291, 3.616, 10.882], [7.02, 4.293, 11.255], [3.107, 3.1, 7.19], [0.102, 6.146, 7.025], [7.594, 2.522, 5.631], [7.888, 10.376, 5.764], [8.31, 3.983, 12.168], [9.104, 5.886, 6.496], [1.35, 9.315, 8.225], [1.957, 0.106, 11.79], [9.539, 10.335, 10.135], [0.873, 5.355, 10.916], [2.081, 4.222, 7.725], [1.308, 1.248, 7.5], [0.946, 4.78, 6.718], [2.177, 1.953, 5.117], [0.114, 2.901, 11.311], [8.712, 1.345, 7.824], [6.336, 0.951, 13.596], [7.343, 9.203, 6.764], [6.665, 4.953, 6.223], [5.566, 3.818, 11.893], [1.139, 9.95, 5.637], [4.715, 0.688, 13.832], [3.6, 6.285, 9.364], [8.544, 0.18, 8.948], [5.803, 9.532, 7.156], [6.145, 2.661, 7.694], [0.892, 7.412, 6.375], [7.179, 6.339, 8.382], [5.97, 8.344, 12.846], [1.403, 3.626, 9.074], [9.637, 3.116, 12.61], [2.012, 0.276, 8.612], [4.918, 3.121, 5.379], [4.126, 5.106, 10.31], [10.025, 1.533, 5.535], [1.863, 0.59, 10.212], [9.879, 9.247, 11.32], [2.259, 1.812, 15.885], [3.613, 2.255, 5.89], [4.924, 7.2, 9.246], [6.612, 0.228, 12.137], [2.043, 9.639, 23.034], [9.049, 7.967, 24.165], [0.31, 5.531, 22.556], [2.016, 6.83, 18.663], [9.067, 2.644, 21.955], [9.279, 2.494, 17.911], [9.059, 4.541, 23.062], [3.706, 5.416, 18.569], [5.501, 7.675, 20.317], [7.3, 6.722, 24.292], [5.524, 1.251, 20.133], [7.434, 1.1, 21.733], [5.547, 1.575, 23.739], [3.408, 7.014, 13.916], [7.099, 8.983, 20.308], [6.172, 0.434, 17.764], [1.955, 4.321, 19.063], [0.451, 1.334, 18.107], [3.79, 0.24, 23.572], [7.291, 0.239, 23.583], [5.547, 7.976, 24.158], [3.848, 8.853, 20.885], [3.802, 3.581, 21.605], [3.795, 6.272, 16.697], [2.102, 1.721, 20.004], [3.802, 9.162, 24.875], [2.005, 9.687, 19.311], [9.05, 1.571, 23.755], [0.396, 0.296, 19.913], [9.001, 0.766, 15.064], [3.7, 0.197, 19.896], [3.81, 5.534, 22.555], [3.755, 6.24, 20.581], [2.049, 1.575, 23.737], [7.401, 6.27, 20.599], [2.038, 7.068, 22.358], [7.003, 4.742, 19.159], [3.723, 1.072, 21.775], [7.246, 2.465, 18.616], [4.754, 8.895, 18.622], [2.044, 2.653, 21.969], [5.56, 4.548, 23.052], [9.172, 1.741, 19.977], [0.289, 0.237, 23.582], [5.54, 7.068, 22.352], [3.799, 6.72, 24.295], [9.062, 2.738, 15.874], [0.295, 9.157, 24.883], [9.897, 9.538, 15.519], [7.425, 0.578, 19.691], [7.289, 9.16, 24.883], [1.637, 5.129, 15.262], [2.059, 4.545, 23.053], [0.3, 6.716, 24.302], [7.283, 3.67, 21.287], [7.315, 5.532, 22.554], [0.294, 3.612, 21.535], [5.172, 3.846, 19.35], [6.614, 4.288, 17.132], [5.548, 9.64, 23.023], [2.111, 2.581, 17.974], [0.29, 8.883, 20.915], [0.282, 5.606, 18.516], [9.055, 7.935, 20.435], [5.51, 2.581, 21.866], [2.046, 7.971, 24.163], [0.218, 6.256, 20.577], [9.035, 4.427, 18.828], [0.306, 1.105, 21.785], [9.052, 7.064, 22.357], [9.043, 9.635, 23.037], [2.042, 7.847, 20.399], [5.435, 5.111, 14.711], [5.359, 2.468, 17.8], [10.45, 4.046, 13.668], [2.748, 3.326, 11.326], [9.165, 9.787, 19.241], [7.238, 8.41, 16.883], [10.139, 6.098, 16.546], [8.645, 0.559, 17.154], [4.481, 9.202, 15.588], [9.12, 8.998, 17.225], [10.179, 4.56, 15.503], [3.225, 1.922, 14.366], [5.448, 2.362, 15.962], [2.148, 1.267, 12.943], [6.75, 2.5, 13.833], [7.176, 0.104, 14.712], [0.41, 3.747, 17.209], [5.623, 9.321, 17.042], [9.371, 1.677, 13.302], [3.784, 1.304, 18.116], [3.422, 5.535, 15.065], [3.471, 3.666, 14.095], [5.651, 6.328, 18.796], [8.288, 4.951, 14.976], [6.717, 3.954, 15.214], [4.23, 8.796, 13.579], [9.501, 7.374, 18.582]]}, "structure_after_r2SCAN": {"cell_angstrom": [10.5, 10.5, 30.0], "elements": "Si O Si O O O O Si Si Si O Si Si O O O O O Si O O O Si Si O O Si O O Si Si O Si O O O O O Si O O Si O O O O O Si Si O O O O Si Si O O O O O O Si Si O O O O Si O Si O O O Hf Hf O Hf Hf O Hf Hf O O O O O O O O O Hf Hf Hf O O O O O O O Hf Hf Hf Hf O O O O Hf O O O Hf O O Hf O O O O O Hf O O O O O Hf O O O O Hf O Hf Hf Hf Hf O O O O O Hf O Nb O O O O O O O Zr Nb Nb O O O O O Nb O O Nb O O O Nb Zr O", "tags": "111110010000110110011101010101100001001110000101001011000001110010111011222111211211211111222111121211121212111112122212112122121112111112111221111111111111111111111111111", "positions_angstrom": [[6.47, 6.909, 9.727], [0.538, 9.888, 12.181], [1.252, 3.755, 10.672], [3.54, 3.46, 17.285], [7.058, 0.78, 9.473], [4.228, 0.771, 6.064], [3.615, 0.023, 8.418], [0.75, 6.683, 10.035], [8.544, 1.323, 6.179], [1.654, 8.799, 6.684], [7.317, 7.693, 6.161], [6.32, 3.353, 6.216], [6.974, 9.044, 11.831], [7.205, 3.396, 9.894], [10.498, 6.438, 8.605], [6.828, 5.821, 10.888], [10.366, 7.804, 10.763], [3.289, 8.769, 6.515], [4.272, 9.977, 7.033], [8.552, 8.984, 12.242], [3.099, 9.408, 11.992], [6.905, 8.367, 10.342], [1.027, 1.058, 5.895], [6.307, 2.219, 9.235], [3.034, 5.487, 8.081], [4.796, 2.375, 9.894], [7.544, 6.204, 6.803], [2.318, 7.138, 9.906], [8.376, 9.32, 8.044], [4.236, 3.566, 10.873], [6.962, 4.236, 11.251], [3.107, 3.1, 7.19], [0.102, 6.146, 7.025], [7.594, 2.522, 5.631], [7.888, 10.376, 5.764], [8.226, 3.871, 12.178], [9.104, 5.886, 6.496], [1.35, 9.315, 8.225], [1.963, 0.045, 11.767], [9.521, 10.322, 10.145], [0.827, 5.315, 10.92], [2.081, 4.222, 7.725], [1.308, 1.248, 7.5], [0.946, 4.78, 6.718], [2.177, 1.953, 5.117], [0.051, 2.844, 11.259], [8.712, 1.345, 7.824], [6.236, 0.752, 13.527], [7.343, 9.203, 6.764], [6.665, 4.953, 6.223], [5.51, 3.772, 11.887], [1.139, 9.95, 5.637], [4.647, 0.412, 13.779], [3.578, 6.258, 9.384], [8.544, 0.18, 8.948], [5.803, 9.532, 7.156], [6.145, 2.661, 7.694], [0.892, 7.412, 6.375], [7.179, 6.339, 8.382], [5.947, 8.225, 12.794], [1.392, 3.616, 9.062], [9.557, 2.985, 12.552], [2.012, 0.276, 8.612], [4.918, 3.121, 5.379], [4.074, 5.065, 10.323], [10.025, 1.533, 5.535], [1.851, 0.585, 10.21], [9.862, 9.226, 11.32], [2.1, 1.603, 15.83], [3.613, 2.255, 5.89], [4.91, 7.16, 9.281], [6.542, 0.12, 12.043], [1.819, 9.314, 22.934], [8.825, 7.642, 24.065], [0.086, 5.206, 22.456], [1.811, 6.541, 18.572], [8.845, 2.323, 21.862], [9.073, 2.208, 17.798], [8.835, 4.216, 22.962], [3.494, 5.143, 18.48], [5.282, 7.377, 20.235], [7.076, 6.397, 24.192], [5.31, 0.934, 20.0], [7.203, 0.785, 21.633], [5.323, 1.25, 23.639], [3.293, 6.868, 13.82], [6.89, 8.675, 20.246], [5.973, 0.152, 17.587], [1.738, 4.036, 19.005], [0.246, 1.061, 18.021], [3.566, -0.085, 23.472], [7.067, -0.086, 23.483], [5.323, 7.651, 24.058], [3.614, 8.538, 20.818], [3.576, 3.261, 21.512], [3.661, 6.053, 16.633], [1.89, 1.404, 19.92], [3.578, 8.837, 24.775], [1.78, 9.378, 19.224], [8.826, 1.246, 23.655], [0.174, -0.003, 19.813], [8.94, 0.536, 14.956], [3.488, -0.13, 19.794], [3.586, 5.209, 22.455], [3.542, 5.93, 20.489], [1.825, 1.25, 23.637], [7.19, 5.958, 20.511], [1.814, 6.743, 22.258], [6.792, 4.426, 19.09], [3.526, 0.751, 21.676], [7.038, 2.146, 18.5], [4.57, 8.653, 18.59], [1.819, 2.33, 21.875], [5.336, 4.223, 22.952], [8.951, 1.438, 19.881], [0.065, -0.088, 23.482], [5.316, 6.742, 22.252], [3.575, 6.395, 24.195], [8.874, 2.519, 15.78], [0.071, 8.832, 24.783], [9.807, 9.294, 15.43], [7.217, 0.279, 19.59], [7.065, 8.835, 24.783], [1.482, 4.981, 15.252], [1.835, 4.22, 22.953], [0.076, 6.391, 24.202], [7.064, 3.355, 21.181], [7.091, 5.207, 22.454], [0.069, 3.293, 21.445], [4.977, 3.512, 19.275], [6.387, 3.949, 17.052], [5.325, 9.315, 22.923], [1.904, 2.307, 17.906], [0.055, 8.592, 20.828], [0.076, 5.321, 18.45], [8.82, 7.644, 20.346], [5.278, 2.256, 21.758], [1.822, 7.646, 24.063], [0.012, 5.948, 20.49], [8.814, 4.135, 18.73], [0.079, 0.791, 21.691], [8.828, 6.739, 22.257], [8.819, 9.31, 22.937], [1.81, 7.546, 20.315], [5.281, 4.927, 14.683], [5.141, 2.168, 17.692], [10.359, 3.904, 13.632], [2.693, 3.274, 11.317], [8.938, 9.498, 19.127], [7.087, 8.146, 16.798], [9.956, 5.888, 16.49], [8.494, 0.287, 17.021], [4.331, 8.95, 15.517], [8.977, 8.712, 17.099], [10.018, 4.358, 15.446], [3.247, 1.78, 14.442], [5.058, 2.11, 15.815], [2.232, 1.155, 12.943], [6.572, 2.313, 13.79], [7.13, -0.095, 14.59], [0.22, 3.491, 17.124], [5.441, 8.997, 16.973], [9.283, 1.537, 13.22], [3.574, 1.014, 18.032], [3.248, 5.398, 14.969], [3.319, 3.529, 14.07], [5.445, 6.027, 18.718], [8.12, 4.753, 14.926], [6.56, 3.765, 15.134], [4.164, 8.647, 13.464], [9.322, 7.097, 18.513]]}, "run_times": ["melt and quench of 2 cells with the learned potential PET-MAD, 64 runs (171 atoms): 4,089 to 6,558 s each on 4 vCPUs (AMD EPYC).", "r²SCAN relaxation, 128 runs (171 atoms): 105 to 1,025 s each on 16 vCPUs (AMD EPYC, Intel Xeon).", "HSE06 single point, 4 runs (171 atoms): 503 to 756 s each on 16 vCPUs (AMD EPYC)."]}